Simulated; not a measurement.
{"property": "binding of a point defect to a dislocation", "host": "ZnO", "host_structure": "wurtzite", "dislocation": "threading screw (c-type) dislocation", "burgers_vector": "[0001], 5.21 Å long", "line": "[0001]", "form": "a bonding from a further search", "defect": "Sn in place of Zn", "series": ["Substitutes for Zn, and its vacancy, at the threading screw (c-type) dislocation in ZnO, by defect", "Sn in place of Zn at the dislocations of ZnO, by dislocation"], "definition": "The defect's energy in the perfect crystal less that at its best place found at the core, each over the same cell without it, so that a positive value means attraction. The defect is defined by the atoms added and removed, and may take any shape. The main value has the Fermi level at the middle of each method's own gap, and on each side the charge that HSE06 makes stable there, among those found. The cores' own bands keep their filling.", "cell": "A periodic cell of 672 atoms, 10.4 Å long along the line, has two straight dislocations of opposite sign. Each lies 19 Å from the nearest other, and the cell was strained to cancel its mean stress, except along the line. One dislocation takes the defect.", "method": "Plane-wave PAW DFT in our DFT code, at 0 K, with no vibrations or spin–orbit coupling. Every run has a cutoff of 330 eV (the middle of its fade, and below the program's default for many elements) and Gaussian smearing of 0.01 eV. r²SCAN relaxed the structures, at its own lattice. The values in HSE06 and a dielectric-dependent r²SCAN hybrid (23.0% exact exchange, which is 1/ε∞ in r²SCAN) are single points on those. Each supercell's energy follows our DFT code's search for lower electronic states, magnetic ones included. The reference is a perfect supercell of 672 atoms with the same length along the line. Forces are under 0.02 eV/Å, at the k-point (¼, ¼, ¼). Charged cells have Kumagai and Oba's correction, with r²SCAN's static permittivity (a mean of 9.1), and the two cells are aligned by the potential at the atoms farthest from the cores. A charge counts only where our own test finds its carriers bound to the defect, and not spread through the cell or along a core. A carrier that only a hybrid's own relaxation would trap is missed.", "search": "At the core the learned potential PET-MAD made 62 relaxations, from unlike sites and from random leaps. At each charge of the main search another learned potential relaxed 42 starts. DFT relaxed 25 structures: the lowest of those and some sites picked for their strain or bonding, and at other charges its own lowest and some with a bond opened. The perfect crystal was searched likewise, with 9 in DFT.", "known_errors": "This kind of calculation missed its small check against measurements. In Si, r²SCAN binds neutral O 44% and neutral B 90% more strongly than measured, and neutral Au 53% more weakly, though measurements average over sites. A weaker check of sites, mostly against images of nitride alloys, passed with 9 of 10: in eight cases in GaN, AlN and diamond (four from one experiment) r²SCAN puts the solute on the observed side of the core, as its size alone would, and in GaN it picks the dislocation that gathers more Al, but not the one that gathers more Mg. Binding energies in other hosts, and the charge levels, are unchecked. In 15 repeats, a cell with 1.8 times the atoms changed r²SCAN's binding by 0.025 eV (3%) on average, and by up to 0.08 eV (20%) for a charged dopant in GaAs. In 5, a longer line changed it by 0.016 eV (1%) on average. In 29 random cases, two searches from different seeds, one twice as wide and neither with exchanges of atoms, gave main values within 0.05 eV in 25. For a vacancy and an interstitial in SiC they differed by 0.6 and 0.7 eV (19 and 66%). In 6 cases the energy at some charge differed by over 0.1 eV, so the other charges and the levels are less sure. On 67 bindings in 14 semiconductors, r²SCAN in VASP differed by 0.024 eV (2%) on average, and at most by 0.18 eV (43%), for Cu in InP. That leaves out five in which VASP ended in another spin state, and those in which it gave no value. In 58 tests of r²SCAN, PBEsol and RPBE on small cells, these settings gave forces within 0.5% of those at 600 eV with the default cores.", "doubts": ["Some of these results are doubtful; see the notes after them."], "charge": {"at_the_core": 2, "in_the_perfect_crystal": 2}, "binding_energy_eV": {"r²SCAN": 1.28, "HSE06": 1.2, "dielectric-dependent r²SCAN hybrid": 1.15}, "agreement": "All find attraction. They span 0.13 eV, or 11% of their mean size.", "by_charge": {"+2": {"r²SCAN at the core": "6 O at 2.05–2.20 Å, 0.0 μB", "r²SCAN in the perfect crystal": "4 O at 1.97–1.99 Å, 0.0 μB", "binding_eV": {"r²SCAN": 1.28, "HSE06": 1.2}}, "+1": {"r²SCAN at the core": "4 O at 2.04–2.36 Å, 1.0 μB, and metastable, as freeing carriers to a band gains 0.75 eV", "r²SCAN in the perfect crystal": "4 O at 2.01–2.02 Å, 1.0 μB"}, "0": {"r²SCAN at the core": "3 O at 2.05–2.12 Å, 0.0 μB", "r²SCAN in the perfect crystal": "4 O at 2.03–2.04 Å, 0.0 μB, and metastable, as freeing carriers to a band gains 0.22 eV"}, "−1": {"r²SCAN at the core": "leaves electrons in a band", "r²SCAN in the perfect crystal": "leaves electrons in a band"}, "−2": {"r²SCAN at the core": "leaves electrons in a band", "r²SCAN in the perfect crystal": "leaves electrons in a band"}}, "charge_levels": {"about": "Transitions between the charges that count, in eV above the perfect crystal's valence edge, so with no shallow, hydrogen-like ones. HSE06 has only the charges that r²SCAN makes stable, or nearly so, in or near its gap, at the core or in the crystal. The core's are given only within the window in which the clean core stays neutral, as judged by the clean array's bands and by opening or forming a bond to trap two carriers, with like trials of one. Here it's narrowed by a deeper trap, which separate runs found by relaxing a guest's charged form without the guest.", "r²SCAN": {"crystal's_gap": 1.26, "in_the_perfect_crystal": "none found", "window": [0.1, 1.17], "at_the_core": "none found", "binding_eV_with_the_Fermi_level_at_the_window's_ends": [1.28, 1.28]}, "HSE06": {"crystal's_gap": 2.54, "in_the_perfect_crystal": {"+2/+1": 2.29}, "window": [0.81, 2.42], "at_the_core": {"+2/0": 2.08}, "binding_eV_with_the_Fermi_level_at_the_window's_ends": [1.2, 1.76]}}, "by_place": {"about": "r²SCAN's binding at each unlike place that it relaxed, with the charge 0 there and in the perfect crystal. It leaves out 4 where the defect didn't hold that charge or the other dislocation changed, which may be lower.", "columns": ["x from the core's middle (Å)", "y", "the clean site's volume (% over the crystal's)", "nearest atoms", "binding (eV)"], "rows": [[0.0, -0.7, 3.2, "3 O at 2.05–2.12 Å", 1.55], [1.1, -1.5, 7.7, "5 O at 2.20–2.69 Å", 1.44], [0.1, -0.9, 8.8, "3 O at 1.99–2.05 Å", 1.3], [0.1, -0.8, 8.8, "4 O at 1.98–2.37 Å", 1.08], [9.7, 10.3, 0.0, "4 O at 2.01–2.03 Å", 0.09, "between the dislocations"]]}, "structures_in_r²SCAN": {"about": "Of the main states. Atoms are given in Å from the guest, with z along the line, and at the core y normal to {1-100}. The crystal's nearest neighbours are 1.97 Å apart. A Löwdin charge depends on its basis, and suits only a comparison of the two places.", "clean_core": {"period_ang": 10.42, "in_10.42_ang_of_line": {"rings_of_3_4_5_or_7_atoms": {"4": 4}, "atoms_without_their_four_usual_neighbours": {"O bonded to 3 Zn": 2, "Zn bonded to 3 O": 2}}, "shortest_and_longest_bonds_ang": {"Zn–O": [1.87, 2.15]}, "least_and_greatest_bond_angle_deg": [79, 162]}, "at_the_core": {"ang_from_the_core's_middle": 1.5, "clean_site's_Voronoi_volume_percent_over_the_crystal's": 7.7, "clean_site's_neighbours": {"O": 4}, "electron's_potential_energy_at_the_clean_site_over_the_far_atoms'_eV": -0.58, "nearest_atoms": "6 O at 2.05–2.20 Å", "ang_off_its_site": 0.63, "host_atoms_that_moved_over_0.3_bonds": 3, "Lowdin_charge_e": 1.57, "moment_added_to_the_cell_muB": 0.0, "charge_correction_eV": 0.2, "atoms": ["Sn 0.00 0.00 0.00", "O 0.41 -0.38 1.97", "O -0.54 2.04 0.06", "O -2.00 -0.57 0.47", "O 2.11 0.53 0.04", "O 0.69 -1.95 -0.69", "O -0.91 0.52 -1.93", "Zn -2.62 -0.52 -1.48", "Zn 2.38 0.32 -1.99", "Zn -0.15 0.81 3.26", "Zn 0.79 -2.30 2.38", "Zn -0.88 -3.24 -0.55", "Zn 0.98 3.19 -0.74", "O 1.12 -0.62 -3.21"]}, "in_the_perfect_crystal": {"nearest_atoms": "4 O at 1.97–1.99 Å", "ang_off_its_site": 0.04, "host_atoms_that_moved_over_0.3_bonds": 0, "Lowdin_charge_e": 1.56, "moment_added_to_the_cell_muB": 0.0, "charge_correction_eV": 0.23, "atoms": ["Sn 0.00 0.00 0.00", "O -1.63 -0.94 -0.60", "O 1.63 -0.94 -0.60", "O 0.00 1.88 -0.60", "O 0.00 0.00 1.99", "O 0.00 0.00 -3.10", "Zn 1.67 -0.97 -2.68", "Zn -1.67 -0.97 -2.68", "Zn 0.00 1.93 -2.68", "Zn 1.70 -0.98 2.71", "Zn -1.70 -0.98 2.71", "Zn 0.00 1.96 2.71", "Zn -1.70 2.89 0.04", "Zn 1.66 -2.92 0.04", "Zn -3.36 0.03 0.04", "Zn 3.36 0.03 0.04", "Zn -1.66 -2.92 0.04", "Zn 1.70 2.90 0.04"]}}, "notes_on_the_results": {"doubts": ["Atoms over two bonds from the defect moved by up to 0.6 Å, so the core has shifted or been rebuilt, and the value holds for one defect in each 10 Å of line."]}, "run_times": ["r²SCAN relaxation of the host alone in the dipole's cell, with a search for lower electronic states, in our DFT code (672 atoms): 1,068 s on 32 vCPUs (AMD EPYC).", "a search of a defect's sites and shapes, with the learned potential PET-MAD, 2 runs (672 atoms): 318 to 473 s each on 16 vCPUs (AMD EPYC).", "r²SCAN relaxation of the defect in the dipole's cell, with a search for lower electronic states, in our DFT code, 25 runs (672 atoms): 39 to 145 s each on one H100.", "relaxations with a learned potential, and not DFT, 10 runs (672 atoms): 6 to 30 s each on one shared H100.", "r²SCAN relaxation of the host after the guest has left, in the dipole's cell, with a search for lower electronic states, in our DFT code, 5 runs (672 atoms): 42 to 49 s each on one H100.", "HSE06 single point of the defect in the dipole's cell, with a search for lower electronic states, in our DFT code, 2 runs (672 atoms): 84 to 85 s each on one H100.", "HSE06 single point of the host alone in the dipole's cell, with a search for lower electronic states, in our DFT code (672 atoms): 81 s on one H200.", "r²SCAN relaxation of carriers that the clean core traps, in the dipole's cell, with a search for lower electronic states, in our DFT code, 2 runs (672 atoms): 901 to 4,729 s each on 32 vCPUs (AMD EPYC).", "r²SCAN relaxation of carriers that the clean core traps, in the dipole's cell, with a search for lower electronic states, in our DFT code, 7 runs (672 atoms): 38 to 135 s each on one H100.", "HSE06 single point of carriers that the clean core traps, in the dipole's cell, with a search for lower electronic states, in our DFT code (672 atoms): 85 s on one H100.", "dielectric-dependent r²SCAN hybrid single point of the defect in the dipole's cell, with a search for lower electronic states, in our DFT code (672 atoms): 111 s on one H100.", "dielectric-dependent r²SCAN hybrid single point of the host alone in the dipole's cell, with a search for lower electronic states, in our DFT code (672 atoms): 113 s on one H100.", "r²SCAN relaxation of the host alone in the perfect supercell, with a search for lower electronic states, in our DFT code (672 atoms): 620 s on 32 vCPUs (AMD EPYC).", "r²SCAN relaxation of the defect in the perfect supercell, with a search for lower electronic states, in our DFT code, 9 runs (672 atoms): 39 to 77 s each on one H100.", "HSE06 single point of the defect in the perfect supercell, with a search for lower electronic states, in our DFT code, 3 runs (672 atoms): 84 to 196 s each on one H100.", "HSE06 single point of the host alone in the perfect supercell, with a search for lower electronic states, in our DFT code (672 atoms): 86 s on one H200.", "dielectric-dependent r²SCAN hybrid single point of the defect in the perfect supercell, with a search for lower electronic states, in our DFT code (672 atoms): 108 s on one H100.", "dielectric-dependent r²SCAN hybrid single point of the host alone in the perfect supercell, with a search for lower electronic states, in our DFT code (672 atoms): 106 s on one H200."]}